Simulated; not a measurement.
{"formula": "CaSb2O4", "space_group": "P4_2/mbc", "property": "Mössbauer parameters", "of": {"nucleus": "121Sb"}, "method": {"name": "r²SCAN", "program": "dft", "known_error": "In our tests its isomer shifts missed 16 measured ones by 0.5 mm/s on average, and its quadrupole couplings missed 83 measured ones of various elements, three of them Sb's, by 10% in the median."}, "notes": ["The parameters are for atoms at rest. Velocities are for the γ ray of 37.13 keV. The coupling is eQVzz, for the ground level's tabulated quadrupole moment Q of −543 mb (Stone, IAEA, INDC(NDS)-0833, 2021).", "The isomer shift is against InSb, from the density at the nucleus by a straight line that is fitted to the measured shifts of 16 sites. In our tests that line put InSb itself at +0.47 mm/s, and not at zero. How well it ranks similar crystals hasn't been tested.", "Spin–orbit coupling is left out, which can move the gradients at and beside Sb. In our tests it moved some heavy elements' by next to nothing, and Bi's in Bi₂Se₃ by over half.", "The remaining notes are on the crystal's structure and ground state.", "The gap in r²SCAN is typically 20 to 30% too narrow, by our tests."], "caution": "The crystal's structure or ground state is in some doubt; see the notes after the results.", "structure": {"cell": {"a": 9.166, "c": 6.24}, "sites": [["Ca", "4d", 0, 0.5, 0.25], ["Sb", "8h", 0.1752, 0.184, 0], ["O", "8g", 0.1832, 0.6832, 0.25], ["O", "8h", 0.1449, 0.3906, 0]], "relaxed_in": "r²SCAN", "starting_structure": "a guess, made by putting other elements into another crystal's structure, and relaxing or resizing it with learned potentials"}, "values": {"sites": {"Sb": {"isomer_shift_mm_per_s": -2.61, "quadrupole_coupling_mm_per_s": 17.07, "Vzz_1e21_V_per_m2": -38.9, "asymmetry": 0.1, "Vzz_axis": "at right angles to c"}}}, "ground_state": {"method": "r²SCAN", "program": "dft", "energy_above_hull_meV_per_atom": 52, "magnetic_order": "none"}, "notes_on_the_results": {"notes": ["By Löwdin's projections, Sb's valence shell holds 1.66 s and 1.93 p electrons, of which the p orbital along the axis of Vzz holds 0.87 electrons, and the two across it 0.53 each on average. These counts move charge from anions to cations, so they compare only between sites with like neighbours, and to about 0.03 electron. In our tests such counts followed large changes of a gradient, but not always those of about 10%. In a few test crystals an s electron was worth about −19 mm/s of shift, and a p electron +1.", "The remaining notes are on the crystal's structure and ground state.", "Another structure of this formula, one built by analogy with a form of SrBi₂O₄, in space group C2/m, lies 50 meV per atom below the crystal."]}, "run_times": {"this_property": ["r²SCAN single point with electric field gradients (28 atoms, 72 k-points): 34 s on 4 vCPUs (Intel Xeon).", "r²SCAN single point (28 atoms, 72 k-points): 55 s on 4 vCPUs (Intel Xeon).", "Together these used 5.9 vCPU-minutes."]}}